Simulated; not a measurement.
{"material": "amorphous Al₂O₃ on AlGaAs₂", "family": "amorphous insulators on silicon, germanium and other cubic channels", "design": {"channel": "AlGaAs2", "host": "Al", "guest": null, "share": 0.3, "nitrogen": 0}, "what": "one periodic stack of amorphous Al₂O₃ and AlGaAs₂(001), with two interfaces", "formula": "Al86Ga24As40O105", "method": "A stack is periodic, with two abrupt interfaces on AlGaAs₂(001), and has no native oxide, interlayer, hydrogen or fixed charge. Both of the channel's faces end in Al and Ga. The insulator has just enough extra anions to take the electrons of the faces' cut bonds. The channel is an unstrained, ordered cell of eight atoms, and not a random alloy. The insulator was melted and quenched between the faces by the learned potential PET-MAD, with every mass set to 25 u, under restraints that keep the channel whole, its back bonds free of anions, the anions apart and the film unpolarised. Then r²SCAN relaxed it for up to about eight steps at one k-point, with the channel's inner planes held, and lined up the two sides by the potentials at their atoms. The insulator's edges are medians over 6 cells of the glass alone, which PET-MAD quenched and r²SCAN relaxed. They are from PBE0 with 1/ε∞ of exact exchange, in one snapshot of PET-MAD's zero-point and 300 K vibrations. The channel's edges are HSE06's at r²SCAN's lattice, with the valence edge raised as spin–orbit coupling raises r²SCAN's. The code is our DFT code, but for the channel's lattice and spin–orbit shift and the glass's ε∞, which are VASP's.", "check_against_measurements": {"summary": "This method failed its check, against internal photoemission from one group on 12 channels and photoemission from seven groups on silicon. Between channels, a change in the insulator's conduction edge over the channel's valence edge was 0.68 eV off (root mean square), where 0.5 was allowed and predicting no change gives 0.70. A change of insulator was 0.69 eV off for electrons, against 0.64, and 0.87 for holes, against 0.92. Without silica, both were about twice as far off as predicting no change. Against internal photoemission, the conduction edges of insulators other than silica lay 0.5 eV too low on silicon, on average, and 0.5 eV too high on germanium. Barriers for holes were 0.7 eV too high on average, and Al₂O₃'s and HfO₂'s on silicon 0.9 to 2.3 eV too high. Nine of the alloy channels weren't compared, SiGe among them. The channel's gap, which the barrier for electrons subtracts, is unchecked, as are the density, the permittivity and the bonds.", "properties": {}}, "caveats": ["The potential feels no long-range field, and it sets where the ions near the interface end up, and so the interface's dipole. Melting eight pairs again in r²SCAN moved their mean barriers by up to 0.7 eV, and the standard errors leave that out.", "A stack has a gap if r²SCAN gives it over 0.3 eV at its one k-point. The others are averaged in, and the mean is unsound if they are the majority.", "By our own rule, a cell is partly crystallised if its cations' strongest Bragg peak is over half a perfect crystal's. Glassy ones have 0.15 to 0.4 of it, and some lie between.", "The hybrid's gaps of these glasses can miss those of real films by about 2 eV either way. Silica's is 9.9 eV against a measured 8.9 (Afanas'ev and Stesmans, 2000)."], "this_stack": {"electron_barrier_ev": 1.193, "hole_barrier_ev": 4.321, "r2scan_gap_at_one_k_point_ev": 1.942}, "mean_of_all_stacks": {"electron_barrier_ev": 1.497, "hole_barrier_ev": 4.017, "percent_with_a_gap": 100.0}, "partly_crystallised": false, "strongest_bragg_peak_of_the_cations": 0.215, "mean_atom_of_the_channel_faces": {"bonds_to_insulator_anions": 1.938, "bonds_to_insulator_cations": 0.312, "bonds_along_the_face": 0.0, "share_with_under_four_bonds": 0.188}, "largest_force_left_ev_angstrom": 0.111, "quench_ps": 13.8, "structure_from_learned_potential": {"lattice_angstrom": [[11.347, 0.0, 0.0], [0.0, 11.347, 0.0], [0.0, 0.0, 31.755]], "sites_fractional": [["Al", 0.037, 0.0214, 0.4614], ["Ga", 0.2629, 0.2242, 0.443], ["Al", 0.9797, 0.468, 0.46], ["Ga", 0.2785, 0.7744, 0.4343], ["Al", 0.4919, 0.9882, 0.4439], ["Ga", 0.749, 0.2719, 0.4491], ["Al", 0.5159, 0.5299, 0.4449], ["Ga", 0.7215, 0.7115, 0.4311], ["As", 0.1273, 0.3713, 0.4092], ["As", 0.38, 0.1122, 0.3954], ["As", 0.1197, 0.8866, 0.4041], ["As", 0.3811, 0.6269, 0.3952], ["As", 0.6198, 0.3796, 0.4015], ["As", 0.8811, 0.1254, 0.412], ["As", 0.6307, 0.8796, 0.3994], ["As", 0.8878, 0.6084, 0.4042], ["Al", 0.0006, 0.2495, 0.3616], ["Ga", 0.2441, 0.997, 0.3549], ["Al", 0.0006, 0.7496, 0.3592], ["Ga", 0.2453, 0.4964, 0.3588], ["Al", 0.5018, 0.251, 0.3565], ["Ga", 0.7604, 0.008, 0.3596], ["Al", 0.5042, 0.755, 0.3546], ["Ga", 0.7512, 0.4977, 0.3571], ["As", 0.1246, 0.125, 0.3127], ["As", 0.3754, 0.375, 0.3127], ["As", 0.1246, 0.625, 0.3127], ["As", 0.3754, 0.875, 0.3127], ["As", 0.6246, 0.125, 0.3127], ["As", 0.8754, 0.375, 0.3127], ["As", 0.6246, 0.625, 0.3127], ["As", 0.8754, 0.875, 0.3127], ["Al", 0.0, 0.0, 0.268], ["Ga", 0.25, 0.25, 0.268], ["Al", 0.0, 0.5, 0.268], ["Ga", 0.25, 0.75, 0.268], ["Al", 0.5, 0.0, 0.268], ["Ga", 0.75, 0.25, 0.268], ["Al", 0.5, 0.5, 0.268], ["Ga", 0.75, 0.75, 0.268], ["As", 0.1246, 0.375, 0.2233], ["As", 0.3754, 0.125, 0.2233], ["As", 0.1246, 0.875, 0.2233], ["As", 0.3754, 0.625, 0.2233], ["As", 0.6246, 0.375, 0.2233], ["As", 0.8754, 0.125, 0.2233], ["As", 0.6246, 0.875, 0.2233], ["As", 0.8754, 0.625, 0.2233], ["Al", 0.0, 0.25, 0.1787], ["Ga", 0.25, 0.0, 0.1787], ["Al", 0.0, 0.75, 0.1787], ["Ga", 0.25, 0.5, 0.1787], ["Al", 0.5, 0.25, 0.1787], ["Ga", 0.75, 0.0, 0.1787], ["Al", 0.5, 0.75, 0.1787], ["Ga", 0.75, 0.5, 0.1787], ["As", 0.1246, 0.125, 0.134], ["As", 0.3754, 0.375, 0.134], ["As", 0.1246, 0.625, 0.134], ["As", 0.3754, 0.875, 0.134], ["As", 0.6246, 0.125, 0.134], ["As", 0.8754, 0.375, 0.134], ["As", 0.6246, 0.625, 0.134], ["As", 0.8754, 0.875, 0.134], ["Al", 1.0, 0.0023, 0.0925], ["Ga", 0.25, 0.2524, 0.0877], ["Al", 0.0006, 0.5043, 0.0885], ["Ga", 0.2589, 0.7399, 0.088], ["Al", 0.4929, 0.0032, 0.0899], ["Ga", 0.7409, 0.2586, 0.0902], ["Al", 0.5015, 0.5015, 0.0846], ["Ga", 0.745, 0.7488, 0.0902], ["As", 0.1279, 0.386, 0.0436], ["As", 0.3911, 0.1394, 0.0442], ["As", 0.1175, 0.8698, 0.0498], ["As", 0.3948, 0.6398, 0.0381], ["As", 0.6225, 0.3652, 0.0361], ["As", 0.8859, 0.1446, 0.0517], ["As", 0.6149, 0.8689, 0.0446], ["As", 0.8713, 0.6318, 0.0453], ["Al", 0.9952, 0.2688, 0.9998], ["Ga", 0.252, 0.0035, 0.0197], ["Al", 0.9945, 0.7583, 0.0005], ["Ga", 0.2879, 0.4822, 0.0014], ["Al", 0.4959, 0.2975, 0.9688], ["Ga", 0.7506, 0.0147, 0.022], ["Al", 0.5569, 0.779, 0.9738], ["Ga", 0.7833, 0.4722, 0.0031], ["O", 0.8797, 0.9441, 0.7526], ["O", 0.6959, 0.965, 0.8941], ["Al", 0.4078, 0.6053, 0.6567], ["Al", 0.2127, 0.1871, 0.5232], ["O", 0.0907, 0.7464, 0.5537], ["Al", 0.1798, 0.0896, 0.6149], ["O", 0.3961, 0.3409, 0.7059], ["O", 0.4047, 0.8706, 0.4633], ["O", 0.4828, 0.8873, 0.9454], ["Al", 0.4742, 0.6082, 0.7572], ["Al", 0.5267, 0.3878, 0.6105], ["O", 0.2552, 0.1631, 0.6569], ["O", 0.3915, 0.7668, 0.7757], ["Al", 0.1698, 0.5264, 0.693], ["O", 0.9852, 0.9377, 0.5016], ["Al", 0.7284, 0.8826, 0.7554], ["O", 0.5355, 0.3864, 0.9272], ["O", 0.5477, 0.0947, 0.4747], ["O", 0.8577, 0.722, 0.5417], ["O", 0.6181, 0.632, 0.4611], ["O", 0.0083, 0.4719, 0.577], ["Al", 0.3054, 0.4984, 0.8315], ["O", 0.4173, 0.8976, 0.6974], ["O", 0.6032, 0.656, 0.7872], ["Al", 0.7171, 0.5939, 0.7472], ["O", 0.4743, 0.2498, 0.7712], ["O", 0.1785, 0.5878, 0.7416], ["O", 0.4239, 0.5122, 0.8684], ["O", 0.0496, 0.5597, 0.4942], ["Al", 0.4446, 0.8513, 0.8939], ["Al", 0.0407, 0.1231, 0.8471], ["O", 0.1543, 0.3663, 0.6957], ["O", 0.0551, 0.2557, 0.876], ["O", 0.5288, 0.6451, 0.9392], ["O", 0.8677, 0.3705, 0.479], ["Al", 0.7522, 0.4796, 0.8369], ["Al", 0.9204, 0.0326, 0.616], ["O", 0.8513, 0.2668, 0.5698], ["O", 0.9422, 0.8564, 0.9608], ["O", 0.8288, 0.1568, 0.7303], ["Al", 0.3542, 0.3536, 0.759], ["O", 0.2831, 0.5133, 0.6547], ["O", 0.7028, 0.9499, 0.6999], ["Al", 0.7849, 0.3585, 0.5291], ["O", 0.8975, 0.049, 0.8333], ["O", 0.7732, 0.5261, 0.9442], ["Al", 0.156, 0.4304, 0.567], ["O", 0.6692, 0.3515, 0.6332], ["O", 0.2571, 0.0026, 0.9614], ["Al", 0.0019, 0.3788, 0.6838], ["O", 0.7746, 0.4802, 0.7811], ["O", 0.3749, 0.9874, 0.8851], ["O", 0.4209, 0.2886, 0.6309], ["O", 0.5041, 0.1469, 0.5594], ["O", 0.4834, 0.422, 0.5614], ["Al", 0.2814, 0.0002, 0.8402], ["O", 0.8977, 0.3665, 0.9738], ["O", 0.0342, 0.1297, 0.6004], ["Al", 0.5497, 0.9749, 0.7076], ["Al", 0.4712, 0.8844, 0.7978], ["O", 0.7845, 0.5474, 0.693], ["Al", 0.793, 0.8882, 0.9349], ["Al", 0.6479, 0.7341, 0.831], ["Al", 0.4077, 0.036, 0.5692], ["O", 0.7988, 0.2447, 0.8005], ["O", 0.4072, 0.0059, 0.6248], ["Al", 0.5296, 0.2623, 0.7195], ["O", 0.0242, 0.1806, 0.791], ["O", 0.1101, 0.7407, 0.9012], ["O", 0.9647, 0.984, 0.6684], ["O", 0.5257, 0.8229, 0.8466], ["Al", 0.7981, 0.9439, 0.8527], ["O", 0.5186, 0.1446, 0.9447], ["Al", 0.3879, 0.7909, 0.5107], ["Al", 0.6658, 0.097, 0.9238], ["O", 0.5315, 0.5182, 0.644], ["Al", 0.1231, 0.605, 0.9335], ["Al", 0.788, 0.7783, 0.5883], ["O", 0.9486, 0.3543, 0.7352], ["O", 0.7741, 0.4931, 0.5518], ["O", 0.7479, 0.0187, 0.9646], ["Al", 0.8894, 0.4382, 0.9236], ["Al", 0.1532, 0.6443, 0.5203], ["Al", 0.3328, 0.7839, 0.7254], ["Al", 0.0956, 0.5951, 0.7872], ["O", 0.8691, 0.4245, 0.8681], ["O", 0.0737, 0.6445, 0.9813], ["O", 0.3908, 0.4924, 0.7837], ["Al", 0.8862, 0.1137, 0.7805], ["O", 0.0216, 0.5332, 0.6735], ["Al", 0.4769, 0.1598, 0.8161], ["Al", 0.7127, 0.2329, 0.8471], ["O", 0.7423, 0.2096, 0.9001], ["O", 0.8589, 0.6602, 0.6172], ["O", 0.7401, 0.8508, 0.8136], ["Al", 0.0075, 0.2934, 0.5895], ["Al", 0.2724, 0.3357, 0.6563], ["O", 0.5843, 0.5388, 0.7246], ["Al", 0.0696, 0.3227, 0.773], ["Al", 0.2161, 0.7454, 0.8596], ["Al", 0.2484, 0.2525, 0.8686], ["O", 0.5141, 0.1236, 0.693], ["O", 0.7044, 0.7653, 0.9488], ["O", 0.1498, 0.1226, 0.4763], ["O", 0.6404, 0.7964, 0.5952], ["Al", 0.8929, 0.5765, 0.5666], ["O", 0.2212, 0.3196, 0.7787], ["O", 0.3451, 0.2334, 0.4965], ["O", 0.4531, 0.6751, 0.5414], ["O", 0.177, 0.9367, 0.6312], ["O", 0.213, 0.8189, 0.693], ["O", 0.2149, 0.4031, 0.8612], ["O", 0.6647, 0.2832, 0.5028], ["O", 0.2111, 0.8718, 0.8316], ["Al", 0.0476, 0.4078, 0.8617], ["O", 0.9291, 0.3144, 0.6423], ["O", 0.1674, 0.3407, 0.6124], ["O", 0.035, 0.4932, 0.9107], ["O", 0.2582, 0.7254, 0.491], ["O", 0.2502, 0.5361, 0.5463], ["O", 0.637, 0.3759, 0.8454], ["O", 0.9745, 0.762, 0.6918], ["O", 0.3972, 0.7472, 0.6279], ["O", 0.5771, 0.9273, 0.7607], ["Al", 0.1483, 0.0999, 0.936], ["O", 0.669, 0.3315, 0.716], ["Al", 0.792, 0.2618, 0.6225], ["O", 0.2694, 0.5529, 0.9432], ["Al", 0.7968, 0.3245, 0.7518], ["O", 0.3995, 0.6536, 0.7089], ["Al", 0.3964, 0.5934, 0.9152], ["O", 0.063, 0.1605, 0.9731], ["O", 0.0007, 0.7126, 0.7845], ["Al", 0.3245, 0.8822, 0.6495], ["O", 0.2058, 0.6185, 0.8285], ["Al", 0.4075, 0.5229, 0.5324], ["Al", 0.0773, 0.8717, 0.6706], ["O", 0.2736, 0.1812, 0.9177], ["O", 0.0417, 0.4526, 0.8066], ["O", 0.7809, 0.7382, 0.7418], ["O", 0.419, 0.4816, 0.481], ["O", 0.4001, 0.0223, 0.8045], ["O", 0.0719, 0.0122, 0.8975], ["O", 0.6132, 0.1223, 0.8338], ["Al", 0.3823, 0.0666, 0.9337], ["Al", 0.9716, 0.8334, 0.5405], ["O", 0.4085, 0.2628, 0.8529], ["O", 0.3662, 0.35, 0.9879], ["O", 0.3467, 0.7297, 0.8911], ["O", 0.8917, 0.9042, 0.5868], ["Al", 0.0195, 0.8676, 0.9101], ["Al", 0.9019, 0.6296, 0.6689], ["Al", 0.518, 0.2082, 0.5097], ["Al", 0.4096, 0.1452, 0.6509], ["Al", 0.6796, 0.6285, 0.9221], ["Al", 0.6509, 0.4652, 0.6796], ["O", 0.2007, 0.1262, 0.8392], ["O", 0.2575, 0.0917, 0.5651], ["O", 0.1131, 0.2963, 0.5398], ["O", 0.4224, 0.8883, 0.5527], ["Al", 0.5048, 0.3763, 0.8748], ["O", 0.7004, 0.6205, 0.8655], ["Al", 0.8285, 0.0435, 0.693], ["O", 0.8803, 0.8534, 0.8871], ["Al", 0.9305, 0.7882, 0.7462], ["Al", 0.4963, 0.7714, 0.5836], ["O", 0.8003, 0.1111, 0.6397]]}, "structure_after_r2scan": {"lattice_angstrom": [[11.347, 0.0, 0.0], [0.0, 11.347, 0.0], [0.0, 0.0, 31.755]], "sites_fractional": [["Al", 0.0358, 0.018, 0.4608], ["Ga", 0.2617, 0.2229, 0.4428], ["Al", 0.9762, 0.4663, 0.4595], ["Ga", 0.2751, 0.7722, 0.4338], ["Al", 0.4906, 0.9836, 0.4434], ["Ga", 0.7478, 0.27, 0.4484], ["Al", 0.5135, 0.5289, 0.4446], ["Ga", 0.7218, 0.7103, 0.4324], ["As", 0.1271, 0.3701, 0.4097], ["As", 0.3795, 0.1114, 0.3956], ["As", 0.1185, 0.8851, 0.4038], ["As", 0.3791, 0.6264, 0.3951], ["As", 0.6194, 0.3787, 0.4016], ["As", 0.8798, 0.1242, 0.4122], ["As", 0.6325, 0.8776, 0.3998], ["As", 0.8865, 0.6077, 0.4044], ["Al", 0.0003, 0.2486, 0.3617], ["Ga", 0.2439, 0.9963, 0.3548], ["Al", 0.9994, 0.7483, 0.359], ["Ga", 0.2443, 0.4953, 0.3585], ["Al", 0.5011, 0.2503, 0.3565], ["Ga", 0.76, 0.0074, 0.3593], ["Al", 0.5041, 0.7546, 0.3548], ["Ga", 0.7504, 0.4977, 0.357], ["As", 0.1246, 0.125, 0.3127], ["As", 0.3754, 0.375, 0.3127], ["As", 0.1246, 0.625, 0.3127], ["As", 0.3754, 0.875, 0.3127], ["As", 0.6246, 0.125, 0.3127], ["As", 0.8754, 0.375, 0.3127], ["As", 0.6246, 0.625, 0.3127], ["As", 0.8754, 0.875, 0.3127], ["Al", 0.0, 0.0, 0.268], ["Ga", 0.25, 0.25, 0.268], ["Al", 0.0, 0.5, 0.268], ["Ga", 0.25, 0.75, 0.268], ["Al", 0.5, 0.0, 0.268], ["Ga", 0.75, 0.25, 0.268], ["Al", 0.5, 0.5, 0.268], ["Ga", 0.75, 0.75, 0.268], ["As", 0.1246, 0.375, 0.2233], ["As", 0.3754, 0.125, 0.2233], ["As", 0.1246, 0.875, 0.2233], ["As", 0.3754, 0.625, 0.2233], ["As", 0.6246, 0.375, 0.2233], ["As", 0.8754, 0.125, 0.2233], ["As", 0.6246, 0.875, 0.2233], ["As", 0.8754, 0.625, 0.2233], ["Al", 0.0, 0.25, 0.1787], ["Ga", 0.25, 0.0, 0.1787], ["Al", 0.0, 0.75, 0.1787], ["Ga", 0.25, 0.5, 0.1787], ["Al", 0.5, 0.25, 0.1787], ["Ga", 0.75, 0.0, 0.1787], ["Al", 0.5, 0.75, 0.1787], ["Ga", 0.75, 0.5, 0.1787], ["As", 0.1246, 0.125, 0.134], ["As", 0.3754, 0.375, 0.134], ["As", 0.1246, 0.625, 0.134], ["As", 0.3754, 0.875, 0.134], ["As", 0.6246, 0.125, 0.134], ["As", 0.8754, 0.375, 0.134], ["As", 0.6246, 0.625, 0.134], ["As", 0.8754, 0.875, 0.134], ["Al", 0.9994, 0.0022, 0.0922], ["Ga", 0.2496, 0.2523, 0.0878], ["Al", 0.9999, 0.5045, 0.0885], ["Ga", 0.259, 0.7409, 0.088], ["Al", 0.4921, 0.0035, 0.0894], ["Ga", 0.7404, 0.2583, 0.0902], ["Al", 0.5013, 0.5019, 0.084], ["Ga", 0.7448, 0.7492, 0.0906], ["As", 0.1262, 0.3848, 0.0432], ["As", 0.3892, 0.1394, 0.0432], ["As", 0.1151, 0.8684, 0.0492], ["As", 0.3935, 0.6404, 0.0367], ["As", 0.6196, 0.3619, 0.0354], ["As", 0.8847, 0.1442, 0.0512], ["As", 0.6136, 0.8674, 0.0441], ["As", 0.8681, 0.6304, 0.045], ["Al", 0.9928, 0.2669, 0.9995], ["Ga", 0.2465, 0.0055, 0.0193], ["Al", 0.9906, 0.7573, 0.0005], ["Ga", 0.2843, 0.4814, 0.0012], ["Al", 0.4897, 0.2942, 0.9681], ["Ga", 0.7481, 0.0147, 0.0217], ["Al", 0.55, 0.7777, 0.9739], ["Ga", 0.78, 0.4711, 0.003], ["O", 0.8748, 0.9394, 0.7494], ["O", 0.6918, 0.9634, 0.8933], ["Al", 0.4029, 0.602, 0.6561], ["Al", 0.2104, 0.1829, 0.5225], ["O", 0.0862, 0.74, 0.5547], ["Al", 0.1759, 0.0863, 0.614], ["O", 0.3889, 0.3375, 0.7051], ["O", 0.4018, 0.866, 0.4624], ["O", 0.4777, 0.8867, 0.9447], ["Al", 0.4693, 0.6077, 0.7565], ["Al", 0.5232, 0.3842, 0.61], ["O", 0.2521, 0.1588, 0.6559], ["O", 0.387, 0.7647, 0.7748], ["Al", 0.1645, 0.5217, 0.6921], ["O", 0.9867, 0.9335, 0.5015], ["Al", 0.7232, 0.8794, 0.7543], ["O", 0.5302, 0.3833, 0.9266], ["O", 0.5447, 0.0869, 0.4758], ["O", 0.8548, 0.7186, 0.5404], ["O", 0.6151, 0.6314, 0.461], ["O", 0.0042, 0.4653, 0.5763], ["Al", 0.2992, 0.4945, 0.8303], ["O", 0.4122, 0.8949, 0.6966], ["O", 0.5986, 0.6563, 0.7863], ["Al", 0.711, 0.5924, 0.7466], ["O", 0.4667, 0.2474, 0.7703], ["O", 0.1721, 0.5814, 0.741], ["O", 0.4175, 0.5098, 0.8675], ["O", 0.0431, 0.558, 0.4947], ["Al", 0.4407, 0.8485, 0.8932], ["Al", 0.036, 0.1223, 0.8467], ["O", 0.1484, 0.3614, 0.6949], ["O", 0.0511, 0.2545, 0.8757], ["O", 0.5229, 0.6445, 0.9379], ["O", 0.8646, 0.3674, 0.4785], ["Al", 0.7471, 0.478, 0.8369], ["Al", 0.9161, 0.0286, 0.616], ["O", 0.8464, 0.2622, 0.5693], ["O", 0.9375, 0.8546, 0.9604], ["O", 0.8252, 0.1541, 0.7302], ["Al", 0.3489, 0.3529, 0.7582], ["O", 0.2784, 0.5101, 0.6544], ["O", 0.6972, 0.9469, 0.6991], ["Al", 0.781, 0.3548, 0.5284], ["O", 0.8929, 0.0482, 0.832], ["O", 0.7688, 0.5265, 0.9442], ["Al", 0.1526, 0.4248, 0.5662], ["O", 0.6651, 0.3473, 0.6331], ["O", 0.2533, 0.9986, 0.961], ["Al", 0.996, 0.3751, 0.6833], ["O", 0.7684, 0.4795, 0.7809], ["O", 0.3697, 0.9839, 0.8842], ["O", 0.4177, 0.2852, 0.6305], ["O", 0.5018, 0.1438, 0.5597], ["O", 0.4793, 0.4205, 0.5613], ["Al", 0.2758, 0.9981, 0.8396], ["O", 0.8957, 0.3663, 0.9734], ["O", 0.03, 0.126, 0.6003], ["Al", 0.5448, 0.9719, 0.7068], ["Al", 0.4656, 0.8828, 0.7971], ["O", 0.7803, 0.5432, 0.6921], ["Al", 0.7882, 0.8868, 0.9345], ["Al", 0.6434, 0.7328, 0.8304], ["Al", 0.4052, 0.0323, 0.5682], ["O", 0.7929, 0.2467, 0.8003], ["O", 0.4042, 0.0017, 0.6239], ["Al", 0.523, 0.259, 0.7188], ["O", 0.0196, 0.1831, 0.791], ["O", 0.1052, 0.7387, 0.9003], ["O", 0.9624, 0.9797, 0.668], ["O", 0.5213, 0.8214, 0.8458], ["Al", 0.7943, 0.9421, 0.8519], ["O", 0.5141, 0.1411, 0.944], ["Al", 0.3836, 0.7875, 0.5099], ["Al", 0.6615, 0.0945, 0.9235], ["O", 0.5266, 0.5143, 0.6437], ["Al", 0.119, 0.6039, 0.9331], ["Al", 0.7847, 0.7736, 0.587], ["O", 0.9426, 0.3541, 0.735], ["O", 0.7714, 0.4895, 0.551], ["O", 0.7437, 0.0178, 0.9641], ["Al", 0.885, 0.4388, 0.9235], ["Al", 0.1495, 0.6407, 0.5204], ["Al", 0.3274, 0.7812, 0.7246], ["Al", 0.0905, 0.5939, 0.7866], ["O", 0.8637, 0.4228, 0.8681], ["O", 0.0677, 0.6435, 0.9805], ["O", 0.3872, 0.4911, 0.7829], ["Al", 0.8807, 0.1203, 0.7808], ["O", 0.0169, 0.5286, 0.6724], ["Al", 0.4703, 0.1583, 0.8154], ["Al", 0.706, 0.232, 0.8467], ["O", 0.7371, 0.2063, 0.8991], ["O", 0.8559, 0.6554, 0.6157], ["O", 0.7364, 0.849, 0.8126], ["Al", 0.0026, 0.2899, 0.5888], ["Al", 0.2684, 0.3309, 0.656], ["O", 0.5795, 0.5379, 0.7238], ["Al", 0.0644, 0.3249, 0.7727], ["Al", 0.2111, 0.7438, 0.8587], ["Al", 0.2414, 0.2508, 0.8686], ["O", 0.5085, 0.1204, 0.6923], ["O", 0.6981, 0.7646, 0.9485], ["O", 0.1493, 0.1193, 0.4754], ["O", 0.6369, 0.7906, 0.594], ["Al", 0.891, 0.5727, 0.565], ["O", 0.216, 0.3243, 0.7791], ["O", 0.3442, 0.2295, 0.4967], ["O", 0.4477, 0.6714, 0.5406], ["O", 0.1737, 0.9331, 0.6303], ["O", 0.2078, 0.8153, 0.6922], ["O", 0.2092, 0.4016, 0.8612], ["O", 0.6608, 0.2795, 0.502], ["O", 0.2056, 0.8699, 0.8306], ["Al", 0.0425, 0.4069, 0.8616], ["O", 0.9243, 0.3104, 0.6417], ["O", 0.1647, 0.3367, 0.6119], ["O", 0.0298, 0.4936, 0.91], ["O", 0.2525, 0.7236, 0.4908], ["O", 0.246, 0.5307, 0.5453], ["O", 0.6313, 0.3752, 0.8452], ["O", 0.9699, 0.757, 0.6898], ["O", 0.3932, 0.7435, 0.627], ["O", 0.5719, 0.9238, 0.7599], ["Al", 0.1454, 0.0963, 0.9358], ["O", 0.6622, 0.3295, 0.7162], ["Al", 0.7875, 0.2565, 0.6222], ["O", 0.2649, 0.5528, 0.9424], ["Al", 0.7902, 0.3273, 0.7517], ["O", 0.3954, 0.6518, 0.7081], ["Al", 0.3907, 0.5923, 0.9141], ["O", 0.0638, 0.1579, 0.9739], ["O", 0.9958, 0.7109, 0.7829], ["Al", 0.3208, 0.8791, 0.6487], ["O", 0.2009, 0.6163, 0.8277], ["Al", 0.4035, 0.5189, 0.5314], ["Al", 0.0735, 0.8669, 0.6692], ["O", 0.2698, 0.1772, 0.917], ["O", 0.0349, 0.453, 0.8067], ["O", 0.7756, 0.7349, 0.7404], ["O", 0.4153, 0.4789, 0.48], ["O", 0.3943, 0.0207, 0.8038], ["O", 0.0667, 0.0103, 0.8972], ["O", 0.608, 0.122, 0.8318], ["Al", 0.3789, 0.0605, 0.9333], ["Al", 0.9694, 0.8293, 0.5402], ["O", 0.4029, 0.2613, 0.8522], ["O", 0.3608, 0.3489, 0.9872], ["O", 0.3419, 0.7283, 0.8898], ["O", 0.8887, 0.8996, 0.5866], ["Al", 0.0146, 0.8653, 0.9098], ["Al", 0.8973, 0.6247, 0.6674], ["Al", 0.5156, 0.2029, 0.5094], ["Al", 0.4061, 0.1411, 0.6495], ["Al", 0.6741, 0.6279, 0.9218], ["Al", 0.6456, 0.4628, 0.6792], ["O", 0.1955, 0.1242, 0.8385], ["O", 0.2547, 0.0877, 0.5646], ["O", 0.1093, 0.2908, 0.5392], ["O", 0.4201, 0.8849, 0.5517], ["Al", 0.4983, 0.3749, 0.8744], ["O", 0.6958, 0.6194, 0.865], ["Al", 0.8276, 0.0361, 0.6944], ["O", 0.8761, 0.8523, 0.8864], ["Al", 0.9253, 0.7848, 0.7442], ["Al", 0.4924, 0.7672, 0.5826], ["O", 0.7971, 0.1065, 0.6399]]}, "definitions": "The barrier for holes is the channel's valence edge less the insulator's, and that for electrons is the insulator's conduction edge less the channel's. By our own rule, the glass's valence edge passes over one filled level for every 20 anions, which in oxides usually puts it 0.2 to 0.7 eV under the highest, and with nitrogen can put it further. Its conduction edge passes over up to as many empty levels that are spread over fewer than ten atoms.", "run_times": ["r²SCAN and HSE06 on the channel's crystal in our DFT code (8 atoms): 41 s on 16 vCPUs (AMD EPYC).", "melt, quench and vibrations of the glass with PET-MAD, 6 runs (125 atoms): 1,840 to 2,189 s each on 4 vCPUs (Intel Xeon).", "r²SCAN relaxation of the glass in our DFT code, 6 runs (125 atoms): 111 to 282 s each on 16 vCPUs (AMD EPYC, Intel Xeon).", "levels of the glass in our DFT code, once with HSE06 and twice with dielectric-dependent PBE0, 6 runs (125 atoms): 141 to 354 s each on 16 vCPUs (AMD EPYC, Intel Xeon).", "melt and quench of the insulator on the channel with PET-MAD, 10 runs (255 atoms): 1,080 to 1,514 s each on 16 vCPUs (AMD EPYC).", "r²SCAN relaxation of the stack in our DFT code, 10 runs (255 atoms): 149 to 390 s each on 16 vCPUs (AMD EPYC, Intel Xeon)."]}